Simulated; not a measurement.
{"formula": "Gd2CuPo2O6(SO4)2", "space_group": "P-1", "property": "electric field gradients and quadrupole couplings", "method": {"name": "r²SCAN+U (U = 3 eV on Cu)", "program": "dft", "known_error": "In our tests on 74 crystals, none a known magnet or with a U, 83 quadrupole couplings lay typically 10% from the measured ones, but small ones can be far off, and in four salts with nearly degenerate d orbitals Fe's Mössbauer splittings were mostly 1.6 to 3 times too large."}, "notes": ["The gradients are for atoms at rest. Vzz is the tensor's principal value of largest size. A coupling is the size of eQVzz/h, for the isotope's tabulated quadrupole moment Q (Stone, IAEA, INDC(NDS)-0833, 2021). A site's number counts its element's sites in the structure's order.", "Spin–orbit coupling is left out, which can move the gradients at and beside Gd and Po. In our tests it moved some heavy elements' by next to nothing, and Bi's in Bi₂Se₃ by over half.", "The gradient at Gd is less sure than the known error says: in our tests on three metals, Gd's was 0.4 to 1.6 times the measured one.", "We haven't compared a gradient at Po with measurement, so the known error doesn't cover it.", "The gradients are those of the magnetic state, whose order, uneven filling of the orbitals or slight distortion can give a site a gradient or an asymmetry that the structure's symmetry forbids. Where it makes a site's atoms differ, the largest is given. An NQR line leaves out the hyperfine field of that order, which would split it.", "The remaining notes are on the crystal's structure and ground state.", "Nearly all the compounds of Po from which the hull is built are copies of like elements' compounds, so a missing competing phase is likelier than usual.", "In our tests on ten oxides and oxychlorides of divalent Cu, the gap in r²SCAN with a U missed measured ones by 0.4 eV on average, and was from 1.0 too narrow to 0.4 too wide.", "r²SCAN+U can choose the wrong magnetic order, or give one to a crystal that really has none."], "caution": "Some of these results are doubtful; see the notes after them.", "structure": {"cell": {"a": 5.254, "b": 7.961, "c": 8.186, "alpha": 60.75, "beta": 73.92, "gamma": 84.12}, "sites": [["Gd", "2i", 0.0551, 0.2544, 0.5233], ["Cu", "1a", 0, 0, 0], ["Po", "2i", 0.5133, 0.7316, 0.1323], ["S", "2i", 0.2715, 0.7438, 0.7546], ["O", "2i", 0.1794, 0.5788, 0.7453], ["O", "2i", 0.1515, 0.7346, 0.9436], ["O", "2i", 0.1845, 0.9167, 0.5975], ["O", "2i", 0.2599, 0.9418, 0.148], ["O", "2i", 0.2503, 0.5579, 0.3828], ["O", "2i", 0.2553, 0.1852, 0.7594], ["O", "2i", 0.4377, 0.2587, 0.2771]], "relaxed_in": "r²SCAN+U (U = 3 eV on Cu)", "starting_structure": "a guess, made by putting other elements into another crystal's structure, with its cell estimated from like compounds, by learned potentials and a fit to DFT's volumes"}, "values": {"sites": {"Gd": {"Vzz_1e21_V_per_m2": -6.96, "asymmetry": 0.66, "isotope": "155Gd", "quadrupole_coupling_size_MHz": 214, "highest_NQR_line_MHz": 114}, "Cu": {"Vzz_1e21_V_per_m2": -14.7, "asymmetry": 0.06, "Vzz_axis": "at 89° to its shortest bond (to O)", "isotope": "63Cu", "quadrupole_coupling_size_MHz": 78.2, "highest_NQR_line_MHz": 39.1}, "Po": {"Vzz_1e21_V_per_m2": -73.9, "asymmetry": 0.39}, "S": {"Vzz_1e21_V_per_m2": -1.16, "asymmetry": 0.39, "isotope": "33S", "quadrupole_coupling_size_MHz": 1.95, "highest_NQR_line_MHz": 1.0}, "O1": {"Vzz_1e21_V_per_m2": 12.7, "asymmetry": 0.29, "isotope": "17O", "quadrupole_coupling_size_MHz": 7.83, "highest_NQR_line_MHz": 2.31}, "O2": {"Vzz_1e21_V_per_m2": 12.9, "asymmetry": 0.05, "isotope": "17O", "quadrupole_coupling_size_MHz": 7.99, "highest_NQR_line_MHz": 2.4}, "O3": {"Vzz_1e21_V_per_m2": 13.2, "asymmetry": 0.14, "isotope": "17O", "quadrupole_coupling_size_MHz": 8.15, "highest_NQR_line_MHz": 2.44}, "O4": {"Vzz_1e21_V_per_m2": 7.68, "asymmetry": 0.37, "isotope": "17O", "quadrupole_coupling_size_MHz": 4.76, "highest_NQR_line_MHz": 1.39}, "O5": {"Vzz_1e21_V_per_m2": 9.23, "asymmetry": 0.1, "isotope": "17O", "quadrupole_coupling_size_MHz": 5.72, "highest_NQR_line_MHz": 1.71}, "O6": {"Vzz_1e21_V_per_m2": 8.86, "asymmetry": 0.88, "isotope": "17O", "quadrupole_coupling_size_MHz": 5.48, "highest_NQR_line_MHz": 1.48}, "O7": {"Vzz_1e21_V_per_m2": 13.4, "asymmetry": 0.09, "isotope": "17O", "quadrupole_coupling_size_MHz": 8.32, "highest_NQR_line_MHz": 2.49}}}, "ground_state": {"method": "r²SCAN+U", "program": "dft", "energy_above_hull_meV_per_atom": 0, "magnetic_order": "antiferromagnetic"}, "notes_on_the_results": {"notes": ["By Löwdin's projections, Cu's d orbitals hold 9.29 electrons, and dxy + dx²−y² − (dxz + dyz)/2 − dz² is −0.64, with z along the axis of Vzz. These counts move charge from anions to cations, so they compare only between sites with like neighbours, and to about 0.03 electron. A positive imbalance makes Vzz more positive, but uneven p orbitals, which aren't counted, often outweigh it.", "Where the asymmetry is near 1, Vzz's sign and axis say little.", "The remaining notes are on the crystal's structure and ground state.", "The electrons with a U may settle in several states, and this is the lowest that a search found in this cell."]}, "run_times": {"this_property": ["r²SCAN+U single point with electric field gradients (42 atoms, 80 k-points, spin-polarised): 97 s on 16 vCPUs (Intel Xeon).", "r²SCAN+U single point (42 atoms, 80 k-points, spin-polarised): 2.2 min on 16 vCPUs (Intel Xeon).", "Together these used 61 vCPU-minutes."]}}